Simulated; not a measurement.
{"formula": "LaY7Sc2", "space_group": "Immm", "property": "altermagnetism and spin splitting", "method": {"name": "r²SCAN", "program": "dft", "known_error": "Its classing of a given order agreed with a second analysis for all 137 antiferromagnets in our tests, so it is as sure as the calculated order and structure."}, "notes": ["The remaining notes are on the crystal's structure and ground state.", "r²SCAN can give a metal moments that are too large, or that the real one lacks, and can choose the wrong order."], "caution": "The crystal's structure or ground state is in some doubt; see the notes after the results.", "values": {"is_altermagnet": false, "largest_spin_moment_within_a_sphere_μB": 0.36}, "structure": {"cell": {"a": 5.435, "b": 7.101, "c": 16.707}, "sites": [["La", "2a", 0, 0, 0], ["Y", "2d", 0.5, 0, 0.5], ["Y", "4i", 0, 0, 0.2027], ["Y", "8l", 0, 0.2473, 0.386], ["Sc", "4j", 0.5, 0, 0.3003]], "relaxed_in": "r²SCAN", "starting_structure": "a calculated one from the Alexandria database"}, "ground_state": {"method": "r²SCAN", "program": "dft", "energy_above_hull_meV_per_atom": 65, "magnetic_order": "antiferromagnetic"}, "notes_on_the_results": {"notes": ["In the calculated order, spins are parallel out to 5.18 Å, and opposed in all of the Y3–Y3 pairs at 5.23 Å and in all at 5.30 Å. An element's sites are numbered as they come in the structure. The real crystal's pattern can be another.", "It isn't an altermagnet, since a translation takes one spin's atoms to the other's, which makes the two spins' bands the same at every k-point. None of the orders that were searched is one.", "The remaining notes are on the crystal's structure and ground state.", "In its magnetic order, a distortion strains the crystal by up to 0.2%, which is averaged out in the structure that is given."]}}